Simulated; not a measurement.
{"formula": "Na4Al3Ge3O12Br", "space_group": "P-43n", "property": "spin–orbit splittings at the band edges", "method": {"name": "r²SCAN with spin–orbit coupling", "program": "dft", "known_error": "In our tests on 11 semiconductors with no atom heavier than tellurium, r²SCAN's split-off energies were typically 5% under the measured ones (in Carrier and Wei, arXiv:cond-mat/0403409), while its gaps are usually too narrow, and its spin splittings have had only one test against measurement (Sakano et al., arXiv:1205.3005)."}, "notes": ["The bands, and so the gap, were made self-consistent with spin–orbit coupling, with no atom moved.", "The remaining notes are on the crystal's structure and ground state.", "The gap in r²SCAN is typically 20 to 30% too narrow, by our tests."], "values": {"r²SCAN_gap_without_the_coupling_eV": 4.65, "r²SCAN_gap_with_the_coupling_eV": 4.53, "valence_top_at": "Γ", "conduction_bottom_at": "Γ", "valence_spin_splitting_meV": 0, "conduction_spin_splitting_meV": 0, "conduction_spin_splitting_coefficient_α_eV_Å": "under 0.05"}, "structure": {"cell": {"a": 9.091}, "sites": [["Na", "8e", 0.1807, 0.1807, 0.1807], ["Al", "6c", 0.25, 0.5, 0], ["Ge", "6d", 0.25, 0, 0.5], ["O", "24i", 0.0704, 0.3559, 0.6447], ["Br", "2a", 0, 0, 0]], "relaxed_in": "r²SCAN", "starting_structure": "a measured one from the Crystallography Open Database"}, "ground_state": {"method": "r²SCAN", "program": "dft", "energy_above_hull_meV_per_atom": 0, "magnetic_order": "none"}, "notes_on_the_results": {"notes": ["Without the coupling, the valence edge at Γ is a threefold level. With it, the second pair of levels there lies under 1 meV lower than the first, and the third 41 meV lower. The closest fit to one threefold level has a split-off energy of 41 meV. That doesn't count as a value, since without the coupling another level lies only 51 meV beyond it, and may be among those pairs.", "Without the coupling, the conduction edge isn't a threefold level that lies clear of the other bands, so it gets no split-off energy.", "Spins at the valence edge: the band's two branches lie within 1 meV of each other. At Γ the level is fourfold, or nearly, so no one linear coefficient describes it.", "Spins at the conduction edge: the band's two branches lie within 1 meV of each other. Near Γ they have no splitting that is linear in k, or one with a coefficient under 0.05 eV Å."]}, "run_times": {"this_property": ["r²SCAN+SOC single point with band energies (46 atoms, 3×3×3 k-mesh, with a search for the band edges over many further k-points): 2.2 min on 16 vCPUs (AMD EPYC)."]}}